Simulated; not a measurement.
{"formula": "Ni3C", "space_group": "R-3c", "property": "surface energy and work function", "of": {"face": "(0 1 -1 2)", "terminations": ["Ni, with C at 0.58 Å beneath it as cut", "Ni, with Ni at 1.10 Å and C at 1.68 Å beneath it as cut"]}, "method": {"name": "r²SCAN on a slab", "program": "dft", "known_error": "In our r²SCAN tests, work functions were 0.2 eV too low on average and up to 0.7 (37 faces of 16 crystals), and five elements' mean surface energies within 21% of measurement; compounds' are untested."}, "notes": ["The slab has no spin, so any moment that Ni would take up at the face is left out.", "The surface stress is rough: in our test on one face of a metal, it went from 0.8 to 1.9 N/m with the mesh and the thickness.", "The cut breaks 61.3 Ni–Ni (2.58 to 2.65 Å) and 8.8 Ni–C (1.87 Å) bonds per nm², for the two new faces together.", "The slab's two sides differ, so its energy and stress are their means, and any pair of numbers is in the order of the terminations.", "The slab is bare and stoichiometric. A learned potential (PET-OMat) chose its cut and starting positions, from which r²SCAN relaxed it, with its middle held. A reconstruction may have been missed, and no other thickness was tried."], "structure": {"cell": {"a": 4.551, "c": 12.817}, "sites": [["Ni", "18e", 0.3273, 0, 0.25], ["C", "6b", 0, 0, 0]], "relaxed_in": "r²SCAN", "starting_structure": "a calculated one from the Materials Project", "slab": {"atoms": 32, "thickness_A": 13.4, "surface_cell": {"a": 4.55, "b": 5.02, "gamma": 90.0}}}, "values": {"mean_surface_energy_J_per_m2": 2.0, "work_function_eV": [4.85, 4.52], "mean_tensile_surface_stress_averaged_over_directions_N_per_m": 1.5, "outer_atoms_move_out_from_slab_middle_A": [{"Ni": -0.23}, {"Ni": -0.13}]}, "ground_state": {"method": "r²SCAN", "program": "dft", "energy_above_hull_meV_per_atom": 76, "magnetic_order": "none"}, "notes_on_the_results": {"notes": ["Another cut of this face gives 2.05 J/m²."]}, "run_times": {"this_property": ["The learned potential PET-OMat, first guess at the structure, which DFT may not use (8 atoms): 7 s on 4 vCPUs (AMD EPYC).", "The learned potential PET-OMat, screening and relaxations of candidate slabs, 3 runs (at most 112 atoms): from 42 s (1 face) to 4.4 min (13 faces) on 16 vCPUs (Intel Xeon), summing to 5.8 min.", "r²SCAN relaxation in a fixed cell, 5 runs (cell with vacuum): from 44 s (24 atoms, 64 k-points, 4 steps) to 11 min (64 atoms, 32 k-points, 5 steps) on 16 vCPUs (AMD EPYC), summing to 29 min.", "r²SCAN single point, 8 runs: from 21 s (24 atoms, 144 k-points, cell with vacuum) to 3.7 min (64 atoms, 66 k-points, cell with vacuum) on 16 vCPUs (AMD EPYC), summing to 12 min.", "r²SCAN single point, 2 runs (8 atoms): 76 s (2,304 k-points) and 2.8 min (2,640 k-points) on 4 vCPUs (AMD EPYC).", "Together these used 13 vCPU-hours.", "These runs were for 5 cuts of its faces together."]}}